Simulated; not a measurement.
{"formula": "BaFe2Nb2(PO4)6", "space_group": "R3", "property": "orbital make-up of the electronic states", "method": {"name": "r²SCAN+U (U = 2.5 eV on Fe), with Löwdin's projections of the states", "program": "our DFT code", "known_error": "In our tests on eleven compounds of Cr to Ni, VASP's U, which acts on other orbitals than our DFT code's, gave the d states 1 to 9 points more of the valence edge, in one made the lowest empty state another band's, and moved the d states' centre up by up to 0.4 eV and the anion's p down by up to 0.6 in the five where those were compared, while another choice of orbitals often changes a share by 10 to 60% of itself."}, "notes": ["Our DFT code projects the states on free atoms' orbitals, made orthogonal by Löwdin's method, and our own script averages over energy, so counts and shares are approximate.", "A shell's centre is the mean energy of the middle 80% of its filled states, over all its element's atoms, and its marks are the means around their 10% and 90% points. Its count includes its share of the bonds, so a formally empty shell has one too.", "What a shell has below the lowest energy that is counted, as in the 2s bands of N, O and F, is left out, so its count can be short.", "Energies are from the valence-band top, and states are counted down to −12 eV, or −17 for Ba 5p. A shell may have gaps between its marks, so its centre is a mean and needn't be a level. Weight in a distant band can pull a mark far out, and the centre too.", "The U lowers the filled states of the shell that it acts on and raises the empty ones, so these figures depend on its size.", "The shares of the highest filled and the lowest empty state are means over any states that are degenerate with them. Those within 0.3 eV can differ, since a flatter band nearby can outweigh that state.", "The rest of the states lies in shells that aren't named, such as most elements' outer s, or in no orbital, as between the atoms. Most metals' empty p shells aren't projected on, so their neighbours' counts and shares take in part of that weight.", "The empty d shell of Ba is projected on for the shares, and not for the counts.", "The d shell of Ba is wide enough to take in part of the neighbours' states, so its weight in the filled states can be too high.", "These states are calculated without spin–orbit coupling, which would split Ba 5p.", "The remaining notes are on the crystal's structure and ground state.", "In our tests on oxides, the gap in r²SCAN with a U missed measured ones by 0.5 eV on average, and was about as often too wide as too narrow.", "r²SCAN+U can choose the wrong magnetic order, or give one to a crystal that really has none."], "caution": "The crystal's structure or ground state is in some doubt; see the notes after the results.", "structure": {"cell": {"a": 8.392, "c": 23.527}, "sites": [["Ba", "3a", 0, 0, -0.0006], ["Fe", "3a", 0, 0, 0.1477], ["Fe", "3a", 0, 0, 0.6463], ["Nb", "3a", 0, 0, 0.3474], ["Nb", "3a", 0, 0, 0.8472], ["P", "9b", 0.0068, 0.2898, 0.7444], ["P", "9b", 0.0068, 0.721, 0.2462], ["O", "9b", -0.0014, 0.8151, 0.9012], ["O", "9b", 0.0684, 0.2184, 0.3933], ["O", "9b", 0.0314, 0.8255, 0.1922], ["O", "9b", 0.0841, 0.2271, 0.6969], ["O", "9b", 0.1807, 0.73, 0.2657], ["O", "9b", 0.136, 0.4913, 0.7573], ["O", "9b", 0.1587, 0.4658, 0.4662], ["O", "9b", 0.1914, 0.7422, 0.9626]], "relaxed_in": "r²SCAN+U (U = 2.5 eV on Fe)", "starting_structure": "a calculated one from the Materials Project"}, "values": {"filled_shells": {"Ba 5p": {"electrons_per_atom": 5.9, "centre_eV": -10.56, "lower_mark_eV": -10.7, "upper_mark_eV": -9.0}, "Fe 3d": {"electrons_per_atom": 5.6, "centre_eV": -5.53, "lower_mark_eV": -7.5, "upper_mark_eV": -1.7}, "Nb 4d": {"electrons_per_atom": 2.5, "centre_eV": -4.85, "lower_mark_eV": -8.5, "upper_mark_eV": -1.8}, "P 3p": {"electrons_per_atom": 1.0, "centre_eV": -5.18, "lower_mark_eV": -7.1, "upper_mark_eV": -2.2}, "O 2p": {"electrons_per_atom": 5.0, "centre_eV": -2.99, "lower_mark_eV": -6.8, "upper_mark_eV": -0.6}}, "shares_within_0.3_eV_of_the_valence_band_top_percent": {"O 2p": 94, "Fe 3d": 4, "the rest": 2}, "shares_within_0.3_eV_of_the_conduction_band_bottom_percent": {"Fe 3d": 58, "Nb 4d": 26, "O 2p": 11, "P 3p": 2, "the rest": 3}, "shares_of_the_highest_filled_state_percent": {"O 2p": 92, "Fe 3d": 5, "P 3p": 1, "the rest": 2}, "shares_of_the_lowest_empty_state_percent": {"Fe 3d": 75, "Nb 4d": 13, "O 2p": 7, "P 3p": 3, "the rest": 3}}, "ground_state": {"method": "r²SCAN+U", "program": "our DFT code", "energy_above_hull_meV_per_atom": 17, "magnetic_order": "ferrimagnetic"}, "notes_on_the_results": {"notes": ["The highest energy at which Ba 5p holds most of the states is −10.51 eV, and the next band begins 1.40 eV above that.", "The remaining notes are on the crystal's structure and ground state.", "The crystal lies 17 meV per atom above another structure of this formula, one from the Materials Project in space group P2_1/c.", "Its opposed Fe moments are equal, as in an antiferromagnet, and it counts as ferrimagnetic only because no symmetry relates their sites."]}, "run_times": {"this_property": ["Our DFT code, r²SCAN+U single point with density of states, 2 runs (35 atoms, 4×4×4 k-mesh, 8×8×8 k-mesh for the density of states, spin-polarised): 3.2 to 3.8 min each on 16 vCPUs (AMD EPYC).", "Of these, the runs added for the analysis of the shells (methods run: r²SCAN+U) used 60 vCPU-minutes.", "Of these, the runs added for the analysis of the band edges (methods run: r²SCAN+U) used 52 vCPU-minutes.", "A calculation may also rest on runs that weren't added for it."]}}